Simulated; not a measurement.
{"formula": "Ba2PtTiO6", "space_group": "Fm-3m", "property": "orbital make-up of the electronic states", "method": {"name": "r²SCAN, with Löwdin's projections of the states", "program": "our DFT code", "known_error": "In our tests on 61 crystals, our DFT code and VASP agreed within 0.05 eV on a centre and 1 point on a share nine times in ten, but another choice of orbitals often changes a share by 10 to 60% of itself, and typically moves a centre by 0.1 eV, or by 0.3 for an early metal's d and 0.7 for a metal's p."}, "notes": ["Our DFT code projects the states on free atoms' orbitals, made orthogonal by Löwdin's method, and our own script averages over energy, so counts and shares are approximate.", "A shell's centre is the mean energy of the middle 80% of its filled states, over all its element's atoms, and its marks are the means around their 10% and 90% points. Its count includes its share of the bonds, so a formally empty shell has one too.", "What a shell has below the lowest energy that is counted, as in the 2s bands of N, O and F, is left out, so its count can be short.", "Energies are from the valence-band top, and states are counted down to −12 eV, or −17 for Ba 5p. A shell may have gaps between its marks, so its centre is a mean and needn't be a level. Weight in a distant band can pull a mark far out, and the centre too.", "The shares of the highest filled and the lowest empty state are means over any states that are degenerate with them. Those within 0.3 eV can differ, since a flatter band nearby can outweigh that state.", "The rest of the states lies in shells that aren't named, such as most elements' outer s, or in no orbital, as between the atoms. Most metals' empty p shells aren't projected on, so their neighbours' counts and shares take in part of that weight.", "The empty d shell of Ba is projected on for the shares, and not for the counts.", "The d shell of Ba is wide enough to take in part of the neighbours' states, so its weight in the filled states can be too high.", "These states are calculated without spin–orbit coupling, which would split Ba 5p and Pt 5d.", "The remaining notes are on the crystal's structure and ground state.", "In our tests on compounds of Rh, Ir, Pd, Pt or Au with oxygen or a halogen, the gap in r²SCAN was typically 30 to 50% narrower than HSE06's, which may itself be too wide."], "values": {"filled_shells": {"Ba 5p": {"electrons_per_atom": 5.9, "centre_eV": -10.73, "lower_mark_eV": -11.1, "upper_mark_eV": -8.7}, "Pt 5d": {"electrons_per_atom": 7.6, "centre_eV": -4.09, "lower_mark_eV": -6.4, "upper_mark_eV": -0.4}, "Ti 3d": {"electrons_per_atom": 2.1, "centre_eV": -3.75, "lower_mark_eV": -6.4, "upper_mark_eV": -1.7}, "O 2p": {"electrons_per_atom": 5.1, "centre_eV": -2.9, "lower_mark_eV": -5.9, "upper_mark_eV": -0.8}}, "shares_within_0.3_eV_of_the_valence_band_top_percent": {"O 2p": 61, "Pt 5d": 34, "Ba 5d": 3, "the rest": 2}, "shares_within_0.3_eV_of_the_conduction_band_bottom_percent": {"Pt 5d": 41, "Ti 3d": 30, "O 2p": 16, "the rest": 12}, "shares_of_the_highest_filled_state_percent": {"O 2p": 62, "Pt 5d": 34, "Ba 5d": 2, "the rest": 1}, "shares_of_the_lowest_empty_state_percent": {"Pt 5d": 43, "Ti 3d": 33, "O 2p": 12, "Ba 5d": 1, "the rest": 11}}, "structure": {"cell": {"a": 8.018}, "sites": [["Ba", "8c", 0.25, 0.25, 0.25], ["Pt", "4a", 0, 0, 0], ["Ti", "4b", 0.5, 0.5, 0.5], ["O", "24e", 0.2536, 0, 0]], "relaxed_in": "r²SCAN", "starting_structure": "a calculated one from the Alexandria database"}, "ground_state": {"method": "r²SCAN", "program": "our DFT code", "energy_above_hull_meV_per_atom": 19, "magnetic_order": "none"}, "notes_on_the_results": {"notes": ["The highest energy at which Ba 5p holds most of the states is −10.34 eV, and the next band begins 3.55 eV above that."]}, "run_times": {"this_property": ["Our DFT code, r²SCAN single point with density of states, 2 runs (10 atoms, 6×6×6 k-mesh, 12×12×12 k-mesh for the density of states): 5 to 7 s each on 16 vCPUs (AMD EPYC).", "Of these, the runs added for the analysis of the shells (methods run: r²SCAN) used 80 vCPU-seconds.", "Of these, the runs added for the analysis of the band edges (methods run: r²SCAN) used 1.9 vCPU-minutes.", "A calculation may also rest on runs that weren't added for it."]}}